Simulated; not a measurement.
{"formula": "MnNi5Al4", "space_group": "P4/mmm", "property": "Bader charges", "method": {"name": "r²SCAN, with Bader's analysis of the density", "program": "our DFT code", "known_error": "In our tests on over 100 crystals, our DFT code's and VASP's mean charges of an element differed by 0.01 e in the median, and by about 0.3 e at most, in perchlorates, where our DFT code's match a calculation with all the electrons."}, "notes": ["Sites are numbered by element in the order of the structure's list, and are given only where an element's atoms differ by 0.05 e or more.", "A Bader charge is not an oxidation state: in a salt it's usually smaller, and in an alloy it also counts how the atoms share the space.", "Our own script averages the atoms' charges, and gives any maximum of the density on a bond between two like atoms of a non-metal or metalloid to those atoms.", "Electrons between the atoms, as in an electride, count as an atom's unless the density has a maximum there.", "The remaining notes are on the crystal's structure and ground state.", "r²SCAN can give a metal moments that are too large, or that the real one lacks, and can choose the wrong order."], "caution": "The crystal's structure or ground state is in some doubt; see the notes after the results.", "values": {"mean_charges_e": {"Mn": 0.61, "Ni": -1.61, "Al": 1.87}, "charges_of_unlike_sites_e": {"Ni1": -1.87, "Ni2": -1.23, "Ni3": -1.87}, "mean_basin_volumes_Å3": {"Mn": 11.0, "Ni": 16.9, "Al": 5.8}}, "structure": {"cell": {"a": 2.87, "c": 14.404}, "sites": [["Mn", "1a", 0, 0, 0], ["Ni", "1d", 0.5, 0.5, 0.5], ["Ni", "2h", 0.5, 0.5, 0.1042], ["Ni", "2h", 0.5, 0.5, 0.3021], ["Al", "2g", 0, 0, 0.2025], ["Al", "2g", 0, 0, 0.401]], "relaxed_in": "r²SCAN", "starting_structure": "a calculated one from the Alexandria database"}, "ground_state": {"method": "r²SCAN", "program": "our DFT code", "energy_above_hull_meV_per_atom": 19, "magnetic_order": "ferromagnetic", "kind_of_order_is_decided_in_this_method": false}, "notes_on_the_results": {"notes": ["The remaining notes are on the crystal's structure and ground state.", "The magnetic order is undecided, since the lowest states are too close to rank with confidence."]}, "run_times": {"this_property": ["Our DFT code, r²SCAN single point with Bader charges (10 atoms, 1,152 k-points, spin-polarised): 34 s on 16 vCPUs (AMD EPYC)."]}}